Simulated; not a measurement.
{"formula": "LaYGa6", "space_group": "P4/mmm", "property": "orbital make-up of the electronic states", "method": {"name": "r²SCAN, with Löwdin's projections of the states", "program": "our DFT code", "known_error": "In our tests on 61 crystals, our DFT code and VASP agreed within 0.05 eV on a centre and 1 point on a share nine times in ten, but another choice of orbitals often changes a share by 10 to 60% of itself, and typically moves a centre by 0.1 eV, or by 0.3 for an early metal's d and 0.7 for a metal's p."}, "notes": ["Our DFT code projects the states on free atoms' orbitals, made orthogonal by Löwdin's method, and our own script averages over energy, so counts and shares are approximate.", "A shell's centre is the mean energy of the middle 80% of its filled states, over all its element's atoms, and its marks are the means around their 10% and 90% points. Its count includes its share of the bonds, so a formally empty shell has one too.", "Energies are from the Fermi level, and states are counted down to −12 eV, or −17 for La 5d, Y 4d, Ga 4s and Ga 4p. A shell may have gaps between its marks, so its centre is a mean and needn't be a level. Weight in a distant band can pull a mark far out, and the centre too.", "Densities of states are of both spins, and are converged to about 5%, except beside narrow peaks and in dips. Those at the Fermi level are averaged over about 0.1 eV, so beside a steep edge they take in its tail.", "The rest of the states lies in shells that aren't named, such as most elements' outer s, or in no orbital, as between the atoms. Most metals' empty p shells aren't projected on, so their neighbours' counts and shares take in part of that weight.", "The d shells of La and Y are wide enough to take in part of the neighbours' states, so their weight in the filled states and at the Fermi level can be too high.", "The f shell of La is empty in the free atom, so its count is mixed in from other states, and its weight in the filled states and at the Fermi level depends much on the projection."], "caution": "The crystal's structure or ground state is in some doubt; see the notes after the results.", "values": {"filled_shells": {"La 5d": {"electrons_per_atom": 2.6, "centre_eV": -2.5, "lower_mark_eV": -6.4, "upper_mark_eV": -0.4}, "La 4f": {"electrons_per_atom": 0.2, "centre_eV": -1.35, "lower_mark_eV": -4.6, "upper_mark_eV": -0.1}, "Y 4d": {"electrons_per_atom": 2.4, "centre_eV": -2.48, "lower_mark_eV": -6.4, "upper_mark_eV": -0.4}, "Ga 4s": {"electrons_per_atom": 1.2, "centre_eV": -5.76, "lower_mark_eV": -8.6, "upper_mark_eV": -2.4}, "Ga 4p": {"electrons_per_atom": 1.8, "centre_eV": -2.91, "lower_mark_eV": -8.3, "upper_mark_eV": -0.6}}, "states_at_the_fermi_level_per_eV_per_atom": 0.49, "mean_states_per_eV_per_atom_in_ranges_from_the_fermi_level": {"−1.5 to 0 eV": 0.53, "−0.3 to 0 eV": 0.51, "0 to 0.3 eV": 0.35, "0 to 1.5 eV": 0.39}, "shares_at_the_fermi_level_percent": {"Ga 4p": 49, "Y 4d": 15, "Ga 4s": 15, "La 5d": 14, "La 4f": 4, "the rest": 3}, "states_at_the_fermi_level_per_eV_per_atom_of_its_element": {"La 5d": 0.53, "La 4f": 0.15, "Y 4d": 0.6, "Ga 4s": 0.096, "Ga 4p": 0.32}}, "structure": {"cell": {"a": 4.354, "c": 8.689}, "sites": [["La", "1a", 0, 0, 0], ["Y", "1b", 0, 0, 0.5], ["Ga", "1c", 0.5, 0.5, 0], ["Ga", "1d", 0.5, 0.5, 0.5], ["Ga", "4i", 0, 0.5, 0.2593]], "relaxed_in": "r²SCAN", "starting_structure": "a guess, made by putting other elements into another crystal's structure, and relaxing or resizing it with learned potentials"}, "ground_state": {"method": "r²SCAN", "program": "our DFT code", "energy_above_hull_meV_per_atom": 143, "magnetic_order": "none"}, "notes_on_the_results": {"notes": ["Within 1.5 eV of the Fermi level the density of states, per eV and atom and averaged over about 0.1 eV, is highest (0.91) at the lower end of that range. Within 1.5 eV of the Fermi level it is lowest (0.25) at +0.30 eV.", "The remaining notes are on the crystal's structure and ground state.", "Another structure of this formula, one from OQMD in space group P-6m2, lies 108 meV per atom below the crystal."]}, "run_times": {"this_property": ["Our DFT code, r²SCAN single point with density of states (8 atoms, 256 k-points, 1,800-point k-mesh for the density of states): 19 s on 16 vCPUs (Intel Xeon)."]}}